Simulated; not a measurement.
{"formula": "YZrNi2P2", "space_group": "P6_3/mmc", "property": "orbital make-up of the electronic states", "method": {"name": "r²SCAN, with Löwdin's projections of the states", "program": "our DFT code", "known_error": "In our tests on 61 crystals, our DFT code and VASP agreed within 0.05 eV on a centre and 1 point on a share nine times in ten, but another choice of orbitals often changes a share by 10 to 60% of itself, and typically moves a centre by 0.1 eV, or by 0.3 for an early metal's d and 0.7 for a metal's p."}, "notes": ["Our DFT code projects the states on free atoms' orbitals, made orthogonal by Löwdin's method, and our own script averages over energy, so counts and shares are approximate.", "A shell's centre is the mean energy of the middle 80% of its filled states, over all its element's atoms, and its marks are the means around their 10% and 90% points. Its count includes its share of the bonds, so a formally empty shell has one too.", "Energies are from the Fermi level, and states are counted down to −12 eV, or −17 for Y 4d, Zr 4d and P 3p. A shell may have gaps between its marks, so its centre is a mean and needn't be a level. Weight in a distant band can pull a mark far out, and the centre too.", "Densities of states are of both spins, and are converged to about 5%, except beside narrow peaks and in dips. Those at the Fermi level are averaged over about 0.1 eV, so beside a steep edge they take in its tail.", "The rest of the states lies in shells that aren't named, such as most elements' outer s, or in no orbital, as between the atoms. Most metals' empty p shells aren't projected on, so their neighbours' counts and shares take in part of that weight.", "The d shell of Y is wide enough to take in part of the neighbours' states, so its weight in the filled states and at the Fermi level can be too high."], "structure": {"cell": {"a": 3.832, "c": 14.857}, "sites": [["Y", "2a", 0, 0, 0], ["Zr", "2b", 0, 0, 0.25], ["Ni", "4f", "1/3", "2/3", 0.1451], ["P", "4f", "1/3", "2/3", 0.6265]], "relaxed_in": "r²SCAN", "starting_structure": "a calculated one, made by putting other elements into a structure from the Materials Project or the Crystallography Open Database and relaxing it with the learned potential PET-OMat"}, "values": {"filled_shells": {"Y 4d": {"electrons_per_atom": 2.2, "centre_eV": -3.01, "lower_mark_eV": null, "upper_mark_eV": -0.6}, "Zr 4d": {"electrons_per_atom": 3.1, "centre_eV": -2.92, "lower_mark_eV": -7.3, "upper_mark_eV": -0.5}, "Ni 3d": {"electrons_per_atom": 8.9, "centre_eV": -2.33, "lower_mark_eV": -4.3, "upper_mark_eV": -1.0}, "P 3p": {"electrons_per_atom": 3.9, "centre_eV": -4.23, "lower_mark_eV": -6.1, "upper_mark_eV": -1.2}}, "states_at_the_fermi_level_per_eV_per_atom": 0.28, "mean_states_per_eV_per_atom_in_ranges_from_the_fermi_level": {"−1.5 to 0 eV": 0.72, "−0.3 to 0 eV": 0.4, "0 to 0.3 eV": 0.24, "0 to 1.5 eV": 0.33}, "shares_at_the_fermi_level_percent": {"Ni 3d": 33, "Zr 4d": 31, "Y 4d": 15, "P 3p": 11, "the rest": 9}, "states_at_the_fermi_level_per_eV_per_atom_of_its_element": {"Y 4d": 0.26, "Zr 4d": 0.51, "Ni 3d": 0.27, "P 3p": 0.094}}, "ground_state": {"method": "r²SCAN", "program": "our DFT code", "energy_above_hull_meV_per_atom": 0, "magnetic_order": "none"}, "notes_on_the_results": {"notes": ["Part of Y 4d lies far down, among the s bands, which pull its lower mark down to −9.0 eV, so that isn't given as a value.", "Within 1.5 eV of the Fermi level the density of states, per eV and atom and averaged over about 0.1 eV, is highest (1.25) at −0.95 eV. It stays above half of that from −2.78 to −0.73 eV, which reaches beyond those 1.5 eV. Within 1.5 eV of the Fermi level it is lowest (0.16) at +1.40 eV."]}, "run_times": {"this_property": ["Our DFT code, r²SCAN single point with density of states (12 atoms, 363 k-points, 2,000-point k-mesh for the density of states): 18 s on 16 vCPUs (AMD EPYC)."]}}